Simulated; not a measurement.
{"formula": "MgPd4Au3", "space_group": "I4/mmm", "property": "relaxed structure and formation energy", "method": {"name": "r²SCAN", "program": "dft", "known_error": "On alloys and other crystals with few anions or none in our tests, it missed measured formation enthalpies by 0.05 eV per atom and volumes by 1.5% on average. Its competing phases and elements may have used any of our builds. Put on one zero, their energies agreed within 0.13 meV per atom in nine of ten, but about one magnetic run in fifty ended in another state."}, "notes": ["A learned potential took the relaxation's first steps, and DFT finished it. No distortion of lower symmetry was looked for, except any that an order of spins or orbitals brings, so the crystal may be unstable against one.", "The values with spin–orbit coupling rest on a further run, with no atom moved. All the others leave it out.", "The hull is built from a list of measured and predicted phases of these elements, in the same method. Most of those were relaxed by a learned potential and then loosely by DFT, which in a few left the potential's cell as it was.", "In our tests the cohesive energies of 22 transition metals missed by 0.4 eV per atom on average, and a compound carries its elements' errors in proportion.", "The states at the Fermi level are averaged over about 0.1 eV.", "A label such as Au1 counts that element's sites, in the structure's order.", "The formation energy is relative to hcp Mg, fcc Pd (ferromagnetic in r²SCAN, unlike the real metal; the moments lower that metal by about 10 meV per Pd atom) and fcc Au.", "Our list of phases has no other structure of this formula, so none was compared."], "values": {"formation_energy_eV_per_atom": -0.327, "energy_above_hull_meV_per_atom": 11, "cohesive_energy_eV_per_atom": 3.87, "band_gap_eV": 0.0, "states_at_fermi_level_per_eV_per_atom": 0.35, "unenhanced_sommerfeld_coefficient_mJ_per_K2_per_mol_of_atoms": 0.81, "density_g_per_cm3": 13.54, "volume_Å3_per_atom": 15.96, "magnetic_order": "none", "formation_energy_with_spin_orbit_eV_per_atom": -0.334, "band_gap_with_spin_orbit_eV": 0.0, "states_at_fermi_level_with_spin_orbit_per_eV_per_atom": 0.36, "dimensions_of_bonding": 3, "is_polar": false, "nearest_neighbours_Å": {"Mg–Pd": 2.78, "Pd–Au": 2.78}, "neighbours": {"Mg": "8 Pd at 2.78 Å and 4 Au at 2.85 Å [cuboctahedron]", "Pd": "2 Mg at 2.78 Å, 6 Au (2 at 2.78, 2 at 2.83 and 2 at 2.85 Å) and 4 Pd at 2.85 Å [cuboctahedron]", "Au1": "8 Pd at 2.78 Å and 4 Mg at 2.85 Å [cuboctahedron]", "Au2": "8 Pd (4 at 2.83 and 4 at 2.85 Å) and 4 Au at 2.85 Å [cuboctahedron]"}, "lowest_mixture_of_other_formulas": [{"formula": "MgPd3Au2", "space_group": "Cmmm", "share_of_atoms": 0.75, "formation_energy_eV_per_atom": -0.414, "structure_is_by_analogy": true}, {"formula": "PdAu", "space_group": "I4_1/amd", "share_of_atoms": 0.25, "formation_energy_eV_per_atom": -0.111, "structure_is_from": "our own calculations"}], "energy_above_that_mixture_meV_per_atom": 11}, "structure": {"cell": {"a": 4.035, "c": 15.687}, "sites": [["Mg", "2a", 0, 0, 0], ["Pd", "8g", 0, 0.5, 0.1224], ["Au", "2b", 0, 0, 0.5], ["Au", "4e", 0, 0, 0.2511]], "relaxed_in": "r²SCAN", "before_relaxation": {"source": "a calculated one from the Alexandria database", "space_group": "I4/mmm", "cell": {"a": 4.077, "c": 15.825}, "sites": [["Mg", "2a", 0, 0, 0], ["Pd", "8g", 0, 0.5, 0.1224], ["Au", "2b", 0, 0, 0.5], ["Au", "4e", 0, 0, 0.2508]]}}, "notes_on_the_results": {"notes": ["The relaxed crystal is itself among the listed phases, one from Alexandria.", "No lower state came from starting with parallel spins."]}, "run_times": {"relaxation_and_ground_state": ["The learned potential PET-MAD, first guess at the structure, which DFT may not use (8 atoms): 12 s on 4 vCPUs (AMD EPYC).", "r²SCAN single point, 5 runs (8 atoms): from 7 s (243 k-points, light settings) to 17 s (800 k-points) on 4 vCPUs (AMD EPYC), summing to 56 s.", "r²SCAN relaxation (8 atoms, 400 k-points, 7 steps): 25 s on 4 vCPUs (AMD EPYC).", "r²SCAN single point with band energies (8 atoms, 400 k-points, bands at 172 k-points): 24 s on 4 vCPUs (AMD EPYC).", "r²SCAN single point with density of states (8 atoms, 147 k-points, 1,176-point k-mesh for the density of states): 13 s on 4 vCPUs (AMD EPYC).", "r²SCAN+SOC single point with density of states (8 atoms, 147 k-points, 1,176-point k-mesh for the density of states): 18 s on 16 vCPUs (AMD EPYC).", "Together these used 13 vCPU-minutes."]}}